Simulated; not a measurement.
{"formula": "NpOBr4", "space_group": "I4/m", "property": "effective masses", "method": {"name": "r²SCAN+rVV10 without spin–orbit coupling or phonons, as the bare bands' conductivity masses, averaged over each edge's carriers at 300 K", "program": "The DFT code and BoltzTraP2 26.3.1", "known_error": "We have no test on magnets or on bands as narrow as its electrons', whose masses depend strongly on the functional, and whose real carriers often hop as small polarons."}, "notes": ["A carrier's mass is the harmonic mean over directions.", "The distance to the next band is the least at one k-point, among the states within 0.1 eV of the edge.", "The masses are averaged over magnetic domains.", "The moments are held in their order, which a real crystal may have lost at 300 K. Another order, even of nearly the same energy, can halve or double a heavy mass.", "In reality an actinide's 5f bands are much changed by spin–orbit coupling and by correlation, which are left out, so the figures for any edge that is made of them are only a rough guide.", "The remaining notes are on the crystal's structure and ground state.", "A partly filled 5f shell has several states in r²SCAN, and a calculation can end in one that is up to 0.1 eV per atom above the lowest, with another gap and another ranking of the magnetic orders.", "The ground state's moments on neptunium are the spins alone, without the orbital moments that spin–orbit coupling brings. The real moments on neptunium, and their order, may be quite different, or they may vanish.", "r²SCAN puts the filled 5f levels of neptunium too high and the empty ones too low, so the real gap may be much wider than r²SCAN's, as it was by 1.5 to 2 eV in our tests of three dioxides.", "With spin–orbit coupling a gap in r²SCAN+rVV10 is usually too narrow, so it needn't be nearer the real one than the gap without.", "r²SCAN+rVV10 can choose the wrong magnetic order, or give one to a crystal that really has none."], "structure": {"cell": {"a": 9.384, "c": 4.051}, "sites": [["Np", "2a", 0, 0, 0], ["O", "2b", 0, 0, 0.5], ["Br", "8h", 0.0725, 0.2697, 0]], "relaxed_in": "r²SCAN+rVV10", "starting_structure": "a calculated one from the Alexandria database"}, "values": {"electron_mass_mₑ": 3.7, "electron_masses_by_direction_mₑ": {"in the ab plane": 17, "along c": 1.4}, "electron_density_of_states_mass_mₑ": 6.7, "effective_density_of_conduction_states_at_300_K_per_cm3": 4.3e+20, "distance_to_the_next_conduction_band_of_its_spin_eV": 0.0, "hole_mass_mₑ": 2.0, "hole_masses_by_direction_mₑ": {"in the ab plane": 2.9, "along c": 1.3}, "hole_density_of_states_mass_mₑ": 2.2, "effective_density_of_valence_states_at_300_K_per_cm3": 8.3e+19, "distance_to_the_next_valence_band_of_its_spin_eV": 0.09}, "ground_state": {"method": "r²SCAN+rVV10", "program": "dft", "energy_above_hull_meV_per_atom": 60, "magnetic_order": "antiferromagnetic"}, "notes_on_the_results": {"notes": ["The magnetic cell is twice as large as the crystal's primitive cell. That folds the bands, so the next band can be the same one, brought from another wavevector."]}, "run_times": {"this_property": ["r²SCAN+rVV10 single point with band energies, 5 runs (12 atoms, 180 k-points, spin-polarised): from 81 s (bands at 301 k-points) to 2.8 min (bands at 268 k-points) on 16 vCPUs, summing to 9.2 min.", "BoltzTraP2, band interpolation and Boltzmann transport (12 atoms, 24 bands, 605 irreducible k-points): 15 s on 4 vCPUs (AMD EPYC).", "Together these used 2.5 vCPU-hours."]}}